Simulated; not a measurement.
{"formula": "Zr2Ni", "space_group": "I4/mcm", "property": "relaxed structure and ground state", "method": {"name": "optB88-vdW", "program": "VASP 6.6.1", "in_general": "The crystal is relaxed with density functional theory in VASP, a plane-wave PAW code, using optB88-vdW, a nonlocal van der Waals functional, with spin. DFT starts from a learned potential's guess (PET-MAD or PET-OMat) where that lies near the starting structure, and from the starting structure too where the guess goes far. A few collinear magnetic orders are tried wherever a moment survives, and the relaxation keeps the starting symmetry unless such an order lowers it. All this is at 0 K, for perfectly ordered crystals, without zero-point energy, spin–orbit coupling or a Hubbard U. VASP gives the energies, forces and stresses, and our own optimiser moves the atoms and the cell, with the stress corrected for the finite cutoff."}, "structure": {"cell": {"a": 6.482, "c": 5.214}, "sites": [["Zr", "8h", 0.1624, 0.6624, 0], ["Ni", "4a", 0, 0, 0.25]], "relaxed_in": "optB88-vdW", "starting_structure": "a measured one from the Crystallography Open Database", "before_relaxation": {"space_group": "I4/mcm", "cell": {"a": 6.487, "c": 5.266}, "sites": [["Zr", "8h", 0.1641, 0.6641, 0], ["Ni", "4a", 0, 0, 0.25]]}}, "values": {"volume_Å3_per_atom": 18.26, "density_g_per_cm3": 7.31, "formation_energy_eV_per_atom": -0.365, "band_gap_eV": 0.0, "magnetic_order": "none"}, "measured": ["Measured at an unlisted temperature: a = 6.487 Å and c = 5.266 Å (Zeitschrift für Physikalische Chemie (Frankfurt Am Main) 163, 219, 1989; COD 1539772). The relaxed volume is 1.1% smaller. In the measured cell, the relaxed fractional coordinates put every atom within 0.02 Å of its measured place."], "notes_on_the_results": {"notes": ["Relaxed Zr₂Ni: space group I4/mcm, 6 atoms in the primitive cell, 18.26 Å³ per atom, 7.31 g/cm³", "Neighbours: Zr has 4 Ni at 2.76 Å and 11 Zr at 2.98 to 3.43 Å. Ni has 2 Ni at 2.61 Å and 8 Zr at 2.76 Å.", "Formation energy: −0.365 eV per atom, from hcp Zr (space group P6_3/mmc) and ferromagnetic fcc Ni (space group Fm-3m).", "Magnetism: no moments. No lower state came from starting with parallel or opposed spins.", "Band gap (optB88-vdW): none, so it is a metal. The density of states at the Fermi level, averaged over about 0.1 eV, is 1.08 per eV per atom."]}, "run_times": {"this_calculation": ["VASP, optB88-vdW single point, 16 runs: from 47 s (6 atoms, 45 k-points, spin-polarised, light settings) to 3.9 min (12 atoms, 108 k-points, spin-polarised, light settings) on 16 vCPUs, summing to 31 min.", "The learned potential PET-OMat, finite-difference Hessian to precondition DFT's relaxation (6 atoms): 10 s on 4 vCPUs (AMD EPYC).", "VASP, optB88-vdW relaxation (6 atoms, 192 k-points, 4 steps): 3.7 min on 16 vCPUs (Intel Xeon).", "VASP, optB88-vdW single point with band energies (6 atoms, 8×8×8 k-mesh, bands at 106 k-points): 2.4 min on 16 vCPUs (AMD EPYC).", "Together these used 10 vCPU-hours."]}}